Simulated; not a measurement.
{"formula": "Y3Rh4Sn", "space_group": "R-3m", "property": "Bader charges", "method": {"name": "r²SCAN, with Bader's analysis of the density", "program": "our DFT code", "known_error": "In our tests on over 100 crystals, our DFT code's and VASP's mean charges of an element differed by 0.01 e in the median, and by about 0.3 e at most, in perchlorates, where our DFT code's match a calculation with all the electrons."}, "notes": ["Sites are numbered by element in the order of the structure's list, and are given only where an element's atoms differ by 0.05 e or more.", "A Bader charge is not an oxidation state: in a salt it's usually smaller, and in an alloy it also counts how the atoms share the space.", "Our own script averages the atoms' charges, and gives any maximum of the density on a bond between two like atoms of a non-metal or metalloid to those atoms.", "Electrons between the atoms, as in an electride, count as an atom's unless the density has a maximum there.", "The values leave out spin–orbit coupling."], "caution": "The crystal's structure or ground state is in some doubt; see the notes after the results.", "structure": {"cell": {"a": 4.756, "c": 23.301}, "sites": [["Y", "3a", 0, 0, 0], ["Y", "6c", 0, 0, 0.2457], ["Rh", "6c", 0, 0, 0.1251], ["Rh", "6c", 0, 0, 0.3774], ["Sn", "3b", 0, 0, 0.5]], "relaxed_in": "r²SCAN", "starting_structure": "a calculated one from the Alexandria database"}, "values": {"mean_charges_e": {"Y": 1.63, "Rh": -1.27, "Sn": 0.19}, "charges_of_unlike_sites_e": {"Rh1": -1.14, "Rh2": -1.4}, "mean_basin_volumes_Å3": {"Y": 14.0, "Rh": 22.7, "Sn": 19.5}}, "ground_state": {"method": "r²SCAN", "program": "our DFT code", "energy_above_hull_meV_per_atom": 49, "magnetic_order": "ferromagnetic", "kind_of_order_is_decided_in_this_method": false}, "notes_on_the_results": {"notes": ["The remaining notes are on the crystal's structure and ground state.", "The magnetic order is undecided, since the lowest states are too close to rank with confidence. DFT often gives a metal weak moments that the real one lacks, so this one's may not be real."]}, "run_times": {"this_property": ["Our DFT code, r²SCAN single point with Bader charges (8 atoms, 784 k-points, spin-polarised): 31 s on 16 vCPUs (AMD EPYC)."]}}